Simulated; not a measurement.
{"property": "adsorption energy", "adsorbate": "SiI4", "adsorbate_name": "silicon tetraiodide", "adsorbate_formula": "I4Si", "surface": "bare NiSi(010), in the setting Pnma, whose b is the shortest axis", "series": ["Adsorption of the compounds SiX4 on bare NiSi(010), in the setting Pnma, whose b is the shortest axis, changing the ligands", "Adsorption of the compounds MI4 on bare NiSi(010), in the setting Pnma, whose b is the shortest axis, changing the central atom M", "Adsorption of SiI4 on bare silicides and aluminides, changing the compound"], "definition": "The energy of the slab with one adsorbate, less those of the relaxed clean slab and the free adsorbate, so that a negative one means binding. It has no zero-point, thermal or spin–orbit term.", "method": "Plane-wave PAW DFT, with a dipole correction and Gaussian smearing of 0.2 eV, extrapolated to none. r²SCAN+rVV10 relaxed the slabs at a cutoff of 570 eV with a shifted 2×2 mesh, and their energies are single points with a shifted 3×3 mesh. rev-vdW-DF2 and vdW-DF2 each relaxed the lowest structure and its references again, with no search of its own (so a looser form may be lower in it) and with the slab scaled to its own lattice, at 510 eV (570 for vdW-DF2). The free adsorbate is in a box, at Γ with 0.01 eV of smearing. The DFT code's cutoffs are the middle of a smooth edge, and its single points have its search for lower electronic states. The slab's runs have no spin.", "slab": "The slab was cut from the bulk crystal, with 5 atomic layers. The lowest 2 are held at the bulk's places. Its cell has 40 Ni and 40 Si, and one adsorbate on one side, which is 0.89 per nm².", "search": "The learned potential PET-MAD with D3 and another learned potential proposed poses from 208 starts and 48 further moves. DFT took a few steps in 17 trials, and went on to relax 8. The search was for the whole molecule, and didn't look for its reactions, whose products may lie much lower. Starts were put in contact, so a barrier may lie between the gas and a structure here.", "known_errors": "This sort of face wasn't checked against measurements. On others r²SCAN+rVV10 mostly bound small adsorbates too strongly, with mean errors of 23% for atoms, radicals and CO on bare metals, 31% for other molecules there and 41% on bare conducting compounds. Against the RPA on its own structures, on Cu, Ru, Mo and TiN, r²SCAN+rVV10 bound molecules more strongly by 0.42 eV on average (44%, in 38 cases), and atoms and radicals by 0.45 eV (12%, in 17). rev-vdW-DF2 did so by 21% and 13%. In 70 random cases, two searches that were at least as thorough as this one differed by over 0.05 eV in five (by up to 1.2 eV, or about 50%), and in a sixth only one of them found a minimum with the molecule whole. So a lower structure is missed in a few per cent or more. In 25 cases, 1.3 to 2 times the area moved the energy by 0.02 eV on average (1%), and 0.19 at most. On ten metallic faces two more held layers moved CO's and O's energies by 0.06 eV on average (2%), and by 0.13 at most.", "notes": ["This five-layer slab takes a (1×2) distortion of up to 0.5 Å, which is calculated and not a measured one, and an adsorbate can change it.", "The energies here count from a higher, metastable form."], "doubts": ["Some of these results are doubtful; see the notes after them."], "adsorption_energy_eV": {"r²SCAN+rVV10": -2.81, "rev-vdW-DF2": null, "vdW-DF2": null}, "why_null": {"rev-vdW-DF2": "It didn't keep this form in that functional. It is split into I2Si (bonded to the surface's Ni and Si), I (bonded to the surface's Si) and I (bonded to the surface's Ni). Within the adsorbate 2 I–Si bonds opened. Within the slab 4 Ni–Si bonds formed.", "vdW-DF2": "It didn't keep this form in that functional. It is split into I3Si (bonded to the surface's Si) and I (bonded to the surface's Si). Within the adsorbate 1 I–Si bond opened."}, "lower_product_from_another_start": {"about": "So in r²SCAN+rVV10 the whole adsorbate is at best metastable. The barrier to this wasn't calculated and may be high, and other products may lie lower.", "binding": "It is split into I2Si (bonded to the surface's Ni and Si) and 2 × I (bonded to the surface's Ni and Si). Within the adsorbate 2 I–Si bonds opened. Within the slab 4 Ni–Si bonds opened.", "energy_from_the_same_zero_eV": {"r²SCAN+rVV10": -4.15, "rev-vdW-DF2": -3.92, "vdW-DF2": -2.75}}, "in_r²SCAN+rVV10": {"geometry": {"about": "A bond here is a distance within 0.4 Å of the sum of two covalent radii, or 0.3 Å with H.", "binding": "1 of its I is bonded to 1 Ni of the surface; 1 of its I is bonded to 2 Ni of the surface; its Si is bonded to 1 Si of the surface; 1 of its I is bonded to 1 Si of the surface.", "bonds_to_the_surface": {"adsorbate I (which had bonds to 1 Si) to surface Ni": {"ang": [2.58, 2.6, 2.73], "bond_index_ICOBI": [0.25, 0.24, 0.17]}, "adsorbate Si (which had bonds to 4 I) to surface Si": {"ang": [2.43], "bond_index_ICOBI": [0.77]}, "adsorbate I (which had bonds to 1 Si) to surface Si": {"ang": [2.72], "bond_index_ICOBI": [0.54]}}, "height_of_its_lowest_Si_over_the_outermost_Ni_and_Si_ang": 2.31, "its_most_changed_bonds_free_and_adsorbed_ang": {"I–Si": [[2.438, 2.883], [2.438, 2.723], [2.438, 2.708], [2.438, 2.485]]}, "largest_move_in_the_slab_but_for_H_ang": {"Si": 0.22}, "shortest_distance_to_its_periodic_images_ang": 6.48}, "parts_of_the_energy_eV": {"straining_the_slab": 0.31, "straining_the_adsorbate": 3.18, "between_its_periodic_images_without_the_slab": -0.02, "joining_the_two_in_those_shapes": -6.28}, "rVV10's_term_within_the_whole_eV": -0.83, "bader_charges_e": {"net_on_the_adsorbate's_atoms": -0.61, "at_its_closest_bonds_before_and_after": {"surface Ni": [-0.53, -0.37], "adsorbate Si (which had bonds to 4 I)": [2.04, 0.84], "adsorbate I (which had bonds to 1 Si)": [-0.51, -0.33], "surface Si": [0.27, 0.34]}}, "dipole_of_the_free_adsorbate_debye": 0.02, "work_function_clean_and_covered_eV": [4.81, 4.57], "d_band_centre_of_the_clean_site_from_the_fermi_level_eV": {"Ni": -1.97}, "vibrations": {"about": "Harmonic and unscaled. The slab is fixed but for atoms bonded to the adsorbate (unless 6.5 or more times as heavy as their partner), so some modes are partly the slab's. The zero-point change is with all of it fixed. The adsorbed list has only modes with over 12% of their kinetic energy on the adsorbate, so it may lack the I–Ni and I–Si stretching against the surface, in which mostly the slab's lighter atom moves. Modes against the surface are rough, and those under 100 cm⁻¹ aren't listed.", "free_per_cm": [404, 402, 402, 168], "adsorbed_per_cm": [415, 339, 314, 208, 188, 166, 149, 106, 104], "change_of_zero_point_energy_on_adsorption_eV": -0.01}, "other_relaxed_structures": [{"binding": "1 of its I is bonded to 1 Ni of the surface; 1 of its I is bonded to 1 Si of the surface.", "closest_bonds": ["adsorbate I (which had bonds to 1 Si) to surface Ni, 2.60 Å", "adsorbate I (which had bonds to 1 Si) to surface Si, 2.80 Å"], "energy_from_the_same_zero_eV": -1.41}], "structure": {"about": "In Å, from the slab's nearest atom, with z along the outward normal.", "cell_ang": [[10.179, 0.0, 0.0], [0.0, 11.095, 0.0], [0.0, 0.0, 28.0]], "adsorbate": ["Si 0.72 -0.74 2.20", "I 3.19 -1.83 2.41", "I -0.48 -0.12 4.28", "I 2.12 1.78 2.32", "I -0.25 -3.29 2.26"], "nearest_atoms_of_the_slab": ["Si 0.00 0.00 0.00", "Ni 0.81 -4.13 0.06", "Ni 3.36 1.64 0.04", "Si 2.54 -2.70 -0.09", "Ni 0.87 2.35 -0.04", "Ni -1.69 -4.86 -0.20", "Si 2.68 3.88 -0.25", "Si -2.56 -2.66 -0.15", "Si 5.04 0.17 -0.16", "Ni 0.98 -1.57 -1.48", "Si -0.59 -3.25 -1.54"]}}, "orbital_levels_from_the_vacuum_eV": {"about": "An empty level within 1.2 eV of the vacuum is left out.", "r²SCAN+rVV10": {"free_adsorbate": {"highest_filled": -6.88, "lowest_empty": -3.25}}}, "notes_on_the_results": {"doubts": ["It counts as whole, but has 1 I–Si bond stretched by over 18%, and so has gone part of the way to a reaction."]}, "runs_below": "They are those on the slab with its adsorbate, and any that ran out of memory. The references' had like inputs, and are left out with their warnings. The first steps were stopped after six on purpose, which the DFT code can call a failure.", "run_times": ["relaxations with a learned potential, and not DFT (85 atoms): 17 s on one shared H100.", "search for poses with the learned potential PET-MAD-S 1.6.0 and D3 (85 atoms): 1,139 s on 16 vCPUs (AMD EPYC).", "r²SCAN+rVV10 first steps from several poses in the DFT code, 5 runs (85 atoms): 324 to 2,383 s each on 8 vCPUs (AMD EPYC, Intel Xeon).", "r²SCAN+rVV10 relaxation, 6 runs (85 atoms): 127 to 982 s each on 8 vCPUs (AMD EPYC, Intel Xeon).", "r²SCAN+rVV10 forces at displaced structures, for vibrations, in the DFT code (85 atoms): 3,894 s on 8 vCPUs (AMD EPYC).", "r²SCAN+rVV10 single point, 3 runs (85 atoms): 404 to 1,616 s each on 8 vCPUs (AMD EPYC, Intel Xeon).", "rev-vdW-DF2 relaxation, 2 runs (85 atoms): 146 to 405 s each on 8 vCPUs (AMD EPYC, Intel Xeon).", "rev-vdW-DF2 single point, 2 runs (85 atoms): 109 to 135 s each on 8 vCPUs (Intel Xeon).", "vdW-DF2 relaxation, 2 runs (85 atoms): 578 to 684 s each on 8 vCPUs (AMD EPYC, Intel Xeon).", "vdW-DF2 single point, 2 runs (85 atoms): 129 to 164 s each on 8 vCPUs (AMD EPYC, Intel Xeon)."]}